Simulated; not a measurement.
{"formula": "PdTe2", "space_group": "P-3m1", "property": "relaxed structure and ground state", "method": {"name": "r²SCAN+D3", "program": "dft", "in_general": "The crystal is relaxed with density functional theory in a plane-wave PAW code, using r²SCAN+D3, with spin. That is r²SCAN, a meta-GGA functional, with the D3(BJ) correction for dispersion forces. DFT starts from a learned potential's guess (PET-MAD or PET-OMat) where that lies near the starting structure, and from the starting structure too where the guess goes far. A few collinear magnetic orders are tried wherever a moment survives, and the relaxation keeps the starting symmetry unless such an order lowers it. All this is at 0 K, for perfectly ordered crystals, without zero-point energy, spin–orbit coupling or a Hubbard U. D3 adds an attraction between pairs of atoms, whose strength goes by their elements and their numbers of neighbours. It is used with Becke–Johnson damping and without its three-body term. D4 has one, but its pair terms differ too, since they depend on charges and have other fitted numbers. In the binding between layers, chains or molecules, that difference outweighed the triples in about half of 38 crystals that we compared. For some elements the pairs' strength can change abruptly with the number of neighbours, which put steps of up to 75 meV per atom in the energies of their measured crystals as we scaled the cells. Such steps turned up with Cr, Mn, Fe, Co, Ni, Ge, Mo, Tc, Ru, Pd, In, Sn, W, Re, Tl and Pb, though seldom with some of them."}, "notes": ["The dispersion term of r²SCAN+D3 can change abruptly with an atom's number of neighbours. As we scaled measured crystals' cells, this put steps of up to 2 meV per atom in the energies of some with Pd. We didn't check this crystal or its elements' references for such a step. One could make its cell and energy wrong."], "structure": {"cell": {"a": 4.047, "c": 5.143}, "sites": [["Pd", "1a", 0, 0, 0], ["Te", "2d", "1/3", "2/3", 0.2668]], "relaxed_in": "r²SCAN+D3", "starting_structure": "a measured one from the Crystallography Open Database", "before_relaxation": {"space_group": "P-3m1", "cell": {"a": 4.024, "c": 5.113}, "sites": [["Pd", "1a", 0, 0, 0], ["Te", "2d", "1/3", "2/3", 0.2663]]}}, "values": {"volume_Å3_per_atom": 24.31, "density_g_per_cm3": 8.23, "formation_energy_eV_per_atom": -0.346, "band_gap_eV": 0.0, "magnetic_order": "none"}, "measured": ["Measured at 113 K: a = 4.024 Å and c = 5.113 Å (Pell et al., Acta Crystallographica C, 1996; COD 2004955). The relaxed volume is 1.7% larger. In the measured cell, the relaxed fractional coordinates put every atom within 0.01 Å of its measured place."], "notes_on_the_results": {"notes": ["Relaxed PdTe₂: space group P-3m1, 3 atoms in the primitive cell, 24.31 Å³ per atom, 8.23 g/cm³", "Neighbours: Pd has 6 Te at 2.71 Å [PdTe₆ octahedron, angles 83 to 97°]. Te has 3 Pd at 2.71 Å.", "The strongest bonds, judged by their lengths, form layers, and the shortest contact between those is Te–Te at 3.35 Å.", "Formation energy: −0.346 eV per atom, from fcc Pd (space group Fm-3m, ferromagnetic in r²SCAN+D3, unlike the real metal; the moments lower it by about 10 meV per atom) and trigonal Te (space group P3_121).", "Magnetism: no moments. No lower state came from starting with parallel or opposed spins.", "Band gap (r²SCAN+D3): none, so it is a metal. The density of states at the Fermi level, averaged over about 0.1 eV, is 0.47 per eV per atom."]}, "run_times": {"this_calculation": ["r²SCAN+D3 single point, 10 runs: from 4 s (3 atoms, 525 k-points, light settings) to 11 s (6 atoms, 288 k-points, spin-polarised, light settings) on 4 vCPUs, summing to 61 s.", "r²SCAN+D3 relaxation (3 atoms, 486 k-points, 6 steps): 6 s on 4 vCPUs (AMD EPYC).", "r²SCAN+D3 relaxation (3 atoms, 3,757 k-points, 5 steps): 15 s on 16 vCPUs (Intel Xeon).", "r²SCAN+D3 single point with band energies (3 atoms, 800 k-points, bands at 359 k-points): 8 s on 4 vCPUs (AMD EPYC).", "s-dftd3, D3 dispersion energies at several volumes (3 atoms): 1 s on 4 vCPUs (AMD EPYC).", "Together these used 9.1 vCPU-minutes."]}}